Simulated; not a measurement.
{"formula": "Ca5Pu3N8", "space_group": "R-3m", "property": "Bader charges", "method": {"name": "r²SCAN, with Bader's analysis of the density", "program": "our DFT code", "known_error": "In our tests on over 100 crystals, our DFT code's and VASP's mean charges of an element differed by 0.01 e in the median, and by about 0.3 e at most, in perchlorates, where our DFT code's match a calculation with all the electrons."}, "notes": ["A Bader charge is not an oxidation state: in a salt it's usually smaller, and in an alloy it also counts how the atoms share the space.", "Our own script averages the atoms' charges, and gives any maximum of the density on a bond between two like atoms of a non-metal or metalloid to those atoms.", "Electrons between the atoms, as in an electride, count as an atom's unless the density has a maximum there.", "The values leave out spin–orbit coupling.", "The remaining notes are on the crystal's structure and ground state.", "A partly filled 5f shell has several states in r²SCAN, and a calculation can end in one that is up to 0.1 eV per atom above the lowest, with another gap and another ranking of the magnetic orders. In our tests, r²SCAN's volumes for metals with moments on plutonium ran from 6% too small to 10% too large.", "The ground state's moments on plutonium are the spins alone, without the orbital moments that spin–orbit coupling brings. The real moments on plutonium, and their order, may be quite different, and in many such metals they vanish.", "DFT can miss strong correlation in the 5f bands of plutonium, so the real states at the Fermi level may be quite different.", "r²SCAN can give a metal moments that are too large, or that the real one lacks, and can choose the wrong order."], "caution": "The crystal's structure or ground state is in some doubt; see the notes after the results.", "values": {"mean_charges_e": {"Ca": 1.45, "Pu": 2.04, "N": -1.68}, "mean_basin_volumes_Å3": {"Ca": 12.2, "Pu": 16.2, "N": 15.9}}, "structure": {"cell": {"a": 6.954, "c": 16.965}, "sites": [["Ca", "3a", 0, 0, 0], ["Ca", "3b", 0, 0, 0.5], ["Ca", "9d", 0.5, 0, 0.5], ["Pu", "9e", 0.5, 0, 0], ["N", "6c", 0, 0, 0.2586], ["N", "18h", 0.1555, 0.8445, 0.5946]], "relaxed_in": "r²SCAN", "starting_structure": "a calculated one from the Alexandria database"}, "ground_state": {"method": "r²SCAN", "program": "our DFT code", "energy_above_hull_meV_per_atom": 2, "magnetic_order": "ferromagnetic", "kind_of_order_is_decided_in_this_method": false}, "notes_on_the_results": {"notes": ["The remaining notes are on the crystal's structure and ground state.", "The magnetic order is undecided, since the lowest states are too close to rank with confidence.", "The ground state's bands, in r²SCAN, touch or overlap only slightly, and that functional can close a real gap.", "Spin–orbit coupling takes the ground state's density of states at the Fermi level from 0.15 to 0.21 per eV per atom."]}, "run_times": {"this_property": ["Our DFT code, r²SCAN single point with Bader charges (16 atoms, 484 k-points, spin-polarised): 3.6 min on 16 vCPUs (Intel Xeon)."]}}